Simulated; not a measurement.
{"formula": "Cs4InSbBr12", "space_group": "P4/mmm", "property": "refractive index and optical absorption", "method": {"name": "r²SCAN+rVV10 by independent particles, moved to HSE06's gap, without excitons, local fields, phonons or spin–orbit coupling", "program": "dft", "known_error": "In our tests on 54 crystals with direct gaps over 1.2 eV, it missed the refractive index measured below the gap by 3% on average, while Abbe numbers were about a quarter too high, and absorption near the edge was often only half the measured."}, "notes": ["The onsets share the error of HSE06's gap. In our tests on 31 oxides and halides of Zn, Cd, Ga, In, Ge, Sn or Sb, HSE06's gap was nearly always narrower than the measured one, by 0.55 eV on average."], "caution": "Some of these results are doubtful; see the notes after them.", "values": {"refractive_index_at_long_wavelengths": 2.04, "electronic_permittivity": 4.16, "refractive_index_at_589_nm": 1.67, "refractive_index_at_589_nm_by_polarisation": {"across c": 1.68, "along c": 1.67}, "birefringence_at_long_wavelengths": 0.036, "birefringence_at_589_nm": 0.002, "abbe_number": null, "onset_of_direct_absorption_at_1_per_μm_eV": 1.31, "onset_above_band_gap_eV": 0.35, "onset_of_direct_absorption_at_10_per_μm_eV": 1.83, "direct_absorption_at_589_nm_per_μm": 8.7, "efficiency_of_an_ideal_solar_cell_0.5_μm_thick_by_direct_absorption_percent": 21.2}, "structure": {"cell": {"a": 7.667, "c": 10.587}, "sites": [["Cs", "4i", 0, 0.5, 0.2335], ["In", "1a", 0, 0, 0], ["Sb", "1d", 0.5, 0.5, 0.5], ["Br", "2g", 0, 0, 0.2574], ["Br", "2h", 0.5, 0.5, 0.2565], ["Br", "4j", 0.2473, 0.2473, 0], ["Br", "4k", 0.2612, 0.2612, 0.5]], "relaxed_in": "r²SCAN+rVV10", "starting_structure": "a guess, made by putting other elements into another crystal's structure, and relaxing or resizing it with learned potentials"}, "ground_state": {"method": "r²SCAN+rVV10", "program": "dft", "energy_above_hull_meV_per_atom": 0, "magnetic_order": "none"}, "notes_on_the_results": {"notes": ["Every transition is moved up by 0.62 eV, which makes the least direct gap 0.96 eV, as in HSE06. That is also its band gap. The calculated cell is nearly 4 copies of a smaller one, whose bands it folds together, so the least direct gap here may be an indirect gap of that smaller cell.", "The transition across r²SCAN+rVV10's least direct gap, at Γ in this cell's folded zone, is forbidden or nearly so: its Kane energy 2|p|²/m is under 0.01 eV. No transition at that point up to 3.0 eV higher has a mean Kane energy of 1 eV.", "Direct absorption that is under 1 per μm, but can still matter in a thick piece, begins at the least direct gap of 0.96 eV.", "Some polarisation reaches 1 per μm at 1.30 eV, and at 1.44 eV all of them do, a spread of 0.15 eV. By axis, it is first reached at 1.30 eV across c and 1.44 eV along c.", "Up to 8 eV, the mean ε₂, smoothed by 0.1 eV, has peaks of 2.4 at 1.9 eV, 0.55 at 2.8 eV, 0.76 at 4.6 eV and 3.8 at 6.1 eV.", "Light of 589 nm lies above the direct gap, so the index there is the real part of a complex one, which we haven't tested and which can change fast with the wavelength. The mean index doesn't rise from 656 nm to 486, where it is 2.01 and 1.82, so it has no Abbe number.", "Sunlight (AM1.5G) offers 50.4 mA/cm² above the band gap of 0.96 eV, of which a film 500 nm thick on a mirror, with no reflection at its front, absorbs 34.8. With only the radiative loss of a perfect absorber with that gap, a film's efficiency would be 21.2%. That is as uncertain as the absorption near the edge.", "The shift exceeds the gap that it corrects, so the strength of the absorption near the edge is uncertain. If p, d or f levels of Sb form a band edge, spin–orbit coupling mixes them, which can brighten a weak or forbidden transition, though not one that parity forbids, and can shrink the spread between polarisations.", "The remaining notes are on the crystal's structure and ground state.", "In r²SCAN+rVV10, a gap as narrow as this crystal's is often half the real one, or less."]}, "run_times": {"this_property": ["HSE06 single point with band energies (18 atoms, 32 k-points, bands at 1 k-point): 37 s on 32 vCPUs (Intel Xeon).", "r²SCAN+rVV10 single point with independent-particle optics (18 atoms, 64 k-points, 180 bands, k·p interpolation between the k-points): 83 s on 4 vCPUs (Intel Xeon).", "r²SCAN+rVV10 single point with independent-particle optics (18 atoms, 64 k-points, 1 k-point for the optics, 25 empty bands): 45 s on 4 vCPUs (Intel Xeon).", "Together these used 28 vCPU-minutes."]}}